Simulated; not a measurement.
{"film": "amorphous Si₃N₄", "guest": "Sb", "method": "Plane-wave PAW DFT in our DFT code, at Γ, in fixed periodic cells with one added atom of the guest. Many starts were proposed by a learned potential, and r²SCAN found every structure here, with a cutoff of 330 eV, coarse grids and a held total spin. Energies are single points at those structures, with a free spin and the program's search for lower electronic states, in r²SCAN, r²SCAN+rVV10 and PBEsol at 570 eV, and in HSE06 and DD-PBE0 at 510 eV. (The cutoffs are smooth, and the program's warnings quote their upper ends, 10% higher.) Another method may prefer another site, spin or path than r²SCAN's. DD-PBE0 is PBE0 with 1/ε∞ of exact exchange, here 0.24. A full shell with a wide gap was tested for a magnetic state only in r²SCAN. There is no spin–orbit coupling, and no thermal or zero-point term. A cell's highest filled and lowest empty Kohn–Sham levels are given where they lie at the guest, shifted for its images, which can put them outside the gap.", "cells": "The film is modelled by 6 periodic cells, with no surface, which were chosen from 32 for a low energy, a wide gap and few dangling bonds. First learned NEP potentials quenched them from the melt at a median rate of about 20 K/ps and a chosen density, with springs against gas molecules, and the learned PET-MAD-S 1.6 annealed those. r²SCAN, in an earlier build of our DFT code, then aged each by keeping whichever of over 100 local disturbances lowered it, and r²SCAN+rVV10 relaxed it to zero stress. This record uses 4 of them.", "check_against_measurements": "We found no measured energy of solution or charge level to check these against. Ten ions' bonds in silica, two silicate glasses and As₂Se₃ were a mean of 3.7% from those in X-ray absorption, and mostly too long, which missed our mark of 3%. The measured ions have compensating charges nearby, which these lack, and six are in a glass of another composition.", "known_errors": "Cells scatter by a median 0.14 eV, and in 10 trials another seed's first search moved the stablest energy by a mean of 0.15 eV (each about 6% of a typical one), and at worst by 0.65 eV. In cells four times as large, 9 energies at charge +1 moved by a mean of 0.02 eV (about 1%), 16 at +2 by 0.10 eV (2%), and 10 at higher charges by 0.25 eV (5%), and at worst by 0.53 eV. About a tenth of charged sites have a potential that is centred away from the guest, and can be further off. VASP's r²SCAN, at the same structures, differed from 21 energies of solution by a mean of 0.04 eV (1.5%). A search twice as hard found a site over 0.1 eV lower for 16 of 81 charges, and ended that much higher for 3. Real films have rarer and deeper sites, and other defects, than a few small cells do, and their density may differ.", "film_alone": {"atoms_in_a_cell": {"N": 64, "Si": 48}, "density_g_per_cm3": 3.08, "r²SCAN_permittivity_at_Γ_as_a_median_of_three_cells": {"static": 8.44, "optical": 4.11}, "gap_at_Γ_eV": {"r²SCAN": 3.44, "r²SCAN+rVV10": 3.4, "PBEsol": 2.91, "HSE06": 4.31, "DD-PBE0": 4.98}, "flaws_summed_over_these_cells": {"N with 4 bonds": 14, "N with 2 bonds": 8, "Si with 5 bonds": 6}}, "definitions": "An energy of solution is that of moving one atom from its own crystal (rhombohedral Sb, relaxed in each semilocal method on a dense mesh), or from the vacuum, to the lowest site found in a cell. Any electrons go to or from the middle of that method's gap. A real contact sets another Fermi level, and each eV higher adds the charge × 1 eV, so a negative energy needn't mean that the metal dissolves. A charge is the whole cell's, and needn't be the guest's oxidation state. Its images are corrected by Kumagai and Oba's scheme. Charges from −1 to +4 were tried. A learned potential relaxed over 100 starts in a cell, in its voids and its bonds, and at each charge r²SCAN relaxed the lowest few and some others. In cell 2 r²SCAN also started from low sites found there for Cd. The guest replaces no atom, so a slow reaction with the film could end lower. A charge has values only if r²SCAN leaves no loose electron, hole or spin in the film in at least half of the cells, though the film's own bonds may take up or give a pair of electrons. A level under 0 or over the gap lies in a band. Two of the film's atoms count as bonded up to 0.33 Å over their covalent radii's sum, unless both are Si, Ge, B or P and they share two or more N, O or C neighbours. A bond is listed as broken or made only if their distance also changes by over 0.5 Å, and a metal's contacts with metals, Si or Ge aren't listed.", "stablest_charge_at_mid-gap": {"r²SCAN": "0", "r²SCAN+rVV10": "0", "PBEsol": "+1", "HSE06": "+1", "DD-PBE0": "+1"}, "its_mean_energy_of_solution_eV": {"from_its_crystal": {"r²SCAN": 3.04, "r²SCAN+rVV10": 2.79, "PBEsol": 2.54}, "from_the_free_atom": {"r²SCAN": 0.5, "r²SCAN+rVV10": 0.0, "PBEsol": -0.56, "HSE06": 0.4, "DD-PBE0": 0.38}}, "references'_moments_μB": {"the_free_atom": 3.0}, "mean_charge_levels_over_the_valence_edge_eV": {"r²SCAN": {"+3/+1": 0.75, "+1/0": 1.63, "0/−1": 1.98}, "r²SCAN+rVV10": {"+3/+1": 0.75, "+1/0": 1.62, "0/−1": 1.99}, "PBEsol": {"+3/+1": 0.63, "+1/0": 1.49, "0/−1": 1.7}, "HSE06": {"+3/+1": 1.34, "+1/0": 2.28, "0/−1": 2.52}, "DD-PBE0": {"+3/+1": 1.68, "+1/0": 2.62, "0/−1": 2.86}}, "methods_agree_on": {"the_stablest_charge": false, "the_sign_from_its_crystal": true, "the_sign_from_the_free_atom": false}, "by_charge": {"−1": {"mean_from_its_crystal_eV": {"r²SCAN": 3.31, "r²SCAN+rVV10": 3.08, "PBEsol": 2.82}, "mean_from_the_free_atom_eV": {"r²SCAN": 0.77, "r²SCAN+rVV10": 0.29, "PBEsol": -0.28, "HSE06": 0.89, "DD-PBE0": 0.88}, "r²SCAN_lowest_sites": {"cell 1": {"from_its_crystal_eV": 2.08, "charge_correction_in_that_eV": 0.14, "film's_bonds_changed": {"broken": {"Si–N": 5}, "made": {"Si–N": 8, "Si–Si": 1}}, "neighbours_Å": "N 2.14, N 2.43, Si 2.71", "guest's_Bader_charge_e": 0.9, "cell's_moment_μB": 0, "lowest_empty_level": {"over_the_film's_valence_edge_eV": 3.38, "share_on_the_guest": 0.44}, "atoms_within_3.6_Å_of_the_guest_xyz": "N 1.20 1.68 -0.57; N 1.77 -1.06 1.27; Si 1.78 -2.02 -0.29; N -0.69 0.98 -2.47; Si 1.07 1.03 -2.42; N -2.02 -2.03 -0.38; N -1.90 2.36 -0.61; N 0.10 2.38 1.98; N -0.59 -2.21 2.20; Si -0.91 -2.97 0.69; Si 0.86 -1.41 2.73; Si 0.74 3.08 0.55; N 0.47 0.14 3.32; N 0.56 -3.32 -0.09; N 0.91 -0.60 -3.27; Si 2.98 1.51 -0.87; N 2.80 0.49 -2.20"}, "cell 2": {"from_its_crystal_eV": 4.76, "charge_correction_in_that_eV": 0.26, "film's_bonds_changed": {"broken": {"Si–N": 3}, "made": {"Si–N": 1}}, "neighbours_Å": "N 2.06, Si 2.44, Si 2.48, N 2.58", "guest's_Bader_charge_e": 0.4, "cell's_moment_μB": 0, "highest_filled_level": {"over_the_film's_valence_edge_eV": 1.78, "share_on_the_guest": 0.25}, "atoms_within_3.6_Å_of_the_guest_xyz": "N 1.84 0.11 -0.92; Si -0.10 2.36 -0.62; Si -0.96 -1.17 -1.96; N -2.47 0.32 0.64; Si 2.24 -1.46 -0.60; N 1.24 -2.72 0.05; N -0.76 -0.73 2.83; N -0.99 2.79 0.80; Si -2.30 -0.66 2.00; N -2.40 -0.18 -2.13; N 1.53 2.83 -0.51; Si 2.84 1.56 -0.68; Si -2.49 1.99 1.12; Si 0.77 -0.08 3.31; N 2.95 1.36 1.17; N -0.91 -2.90 -1.69; Si -3.37 0.48 -0.86; N 0.94 1.65 2.96; N -0.05 -0.98 -3.38; Si -0.48 2.52 2.47; N -2.16 -2.34 1.67"}, "cell 3": {"from_its_crystal_eV": 3.29, "charge_correction_in_that_eV": 0.19, "film's_bonds_changed": {"broken": {"Si–N": 1}, "made": {"Si–Si": 1}}, "neighbours_Å": "N 2.23, N 2.23, N 2.61, N 2.70", "guest's_Bader_charge_e": 0.75, "cell's_moment_μB": 0, "highest_filled_level": {"over_the_film's_valence_edge_eV": 1.53, "share_on_the_guest": 0.34}, "atoms_within_3.6_Å_of_the_guest_xyz": "N -2.04 -0.89 -0.03; N -0.37 -0.10 -2.19; N -0.49 0.04 2.57; Si -1.26 -2.36 -0.07; N 1.87 -1.06 1.62; Si 0.53 -1.38 2.50; Si 0.18 -1.75 -2.42; Si 0.66 1.38 -2.80; Si -1.75 0.88 -2.54; N -0.82 2.26 -2.14; Si -3.21 0.28 -0.11; N -0.29 -2.82 1.59; N 1.78 -1.91 -1.97; N -2.81 1.23 1.31; N 2.08 1.80 -1.93; Si 0.48 1.58 3.00; N -0.73 -2.94 -1.62; Si -2.28 0.31 2.67"}, "cell 4": {"from_its_crystal_eV": 3.1, "charge_correction_in_that_eV": 0.22, "film's_bonds_changed": {"broken": {"Si–N": 3}, "made": {"Si–N": 3}}, "neighbours_Å": "N 2.24, Si 2.48, N 2.60, Si 2.76", "guest's_Bader_charge_e": 0.38, "cell's_moment_μB": 0, "highest_filled_level": {"over_the_film's_valence_edge_eV": 1.54, "share_on_the_guest": 0.4}, "lowest_empty_level": {"over_the_film's_valence_edge_eV": 3.37, "share_on_the_guest": 0.32}, "atoms_within_3.6_Å_of_the_guest_xyz": "N 0.80 -0.48 2.03; Si -1.49 1.87 0.67; N 1.62 -2.04 -0.11; Si 0.99 -2.09 1.47; Si 1.63 0.92 -2.02; Si 0.84 -2.51 -1.64; N 0.96 2.50 -1.71; N -0.78 -2.81 -1.46; N 2.32 2.17 0.74; N 0.58 -1.40 -2.91; N -2.41 -0.64 -2.16; N -3.05 1.07 0.84; N -0.79 2.48 2.11; N -0.44 -3.08 1.41; N -1.58 3.02 -0.56; Si -1.46 -3.18 0.00; Si -0.72 2.81 -2.05; Si -1.17 -1.68 -2.92"}}}, "0": {"mean_from_its_crystal_eV": {"r²SCAN": 3.04, "r²SCAN+rVV10": 2.79, "PBEsol": 2.58}, "mean_from_the_free_atom_eV": {"r²SCAN": 0.5, "r²SCAN+rVV10": 0.0, "PBEsol": -0.52, "HSE06": 0.52, "DD-PBE0": 0.51}, "r²SCAN_lowest_sites": {"cell 1": {"from_its_crystal_eV": 2.19, "film's_bonds_changed": {"broken": {"Si–N": 5}, "made": {"Si–N": 8}}, "neighbours_Å": "N 2.15, N 2.45, N 2.70, Si 2.71", "guest's_Bader_charge_e": 0.89, "cell's_moment_μB": 1.0, "atoms_within_3.6_Å_of_the_guest_xyz": "N 1.22 1.69 -0.52; N 1.78 -1.05 1.32; N -0.66 0.99 -2.42; Si 1.79 -2.02 -0.24; Si 1.11 1.04 -2.40; N -2.01 -2.02 -0.33; N -1.88 2.36 -0.54; Si -0.90 -2.97 0.73; N 0.17 2.42 2.06; N -0.59 -2.22 2.25; Si 0.77 3.08 0.58; Si 0.87 -1.44 2.76; N 0.57 -3.31 -0.04; N 0.45 0.10 3.37; N 0.93 -0.57 -3.23; Si 2.99 1.52 -0.83; N 2.83 0.50 -2.16"}, "cell 2": {"from_its_crystal_eV": 4.09, "film's_bonds_changed": {"broken": {"Si–N": 6}, "made": {"Si–N": 4, "Si–Si": 1}}, "neighbours_Å": "N 2.12, N 2.19, N 2.51", "cell's_moment_μB": 1.0, "guest's_Hirshfeld_moment_μB": 0.54, "highest_filled_level": {"over_the_film's_valence_edge_eV": 1.82, "share_on_the_guest": 0.46}, "lowest_empty_level": {"over_the_film's_valence_edge_eV": 3.0, "share_on_the_guest": 0.45}, "atoms_within_3.6_Å_of_the_guest_xyz": "N -0.86 1.39 1.36; N -1.77 -0.98 0.84; N 1.02 -2.14 -0.81; Si -2.36 0.60 1.26; N 1.33 0.16 -2.48; N 2.42 1.47 -0.19; Si 2.00 -1.37 -1.89; N -0.54 2.74 -1.49; N 0.48 -1.90 2.51; Si -0.21 -3.22 -0.41; Si -0.96 -2.74 1.69; Si 2.34 1.48 -1.97; N -3.14 1.37 -0.10; N -1.74 -2.72 -1.15; Si -2.25 2.35 -1.29; N -1.50 -0.71 -3.10; Si -2.80 -2.17 0.04; Si 3.54 0.06 0.19; Si -0.58 2.83 2.14"}, "cell 3": {"from_its_crystal_eV": 3.09, "film's_bonds_changed": {"broken": {"Si–N": 1}, "made": {"Si–Si": 1}}, "neighbours_Å": "N 2.19, N 2.24, N 2.55", "guest's_Bader_charge_e": 1.16, "cell's_moment_μB": 1.0, "guest's_Hirshfeld_moment_μB": 0.48, "lowest_empty_level": {"over_the_film's_valence_edge_eV": 2.21, "share_on_the_guest": 0.42}, "atoms_within_3.6_Å_of_the_guest_xyz": "N -1.89 -1.11 -0.03; N -0.36 -0.37 -2.18; N -0.49 -0.18 2.50; N 1.82 -1.35 1.49; Si 0.50 -1.62 2.43; N -0.80 1.98 -2.11; Si -1.40 -2.70 -0.10; Si 0.66 1.14 -2.84; Si -1.74 0.61 -2.58; Si -3.17 0.01 -0.14; Si 0.17 -2.00 -2.48; N -2.78 0.98 1.26; N 2.08 1.54 -1.96; Si 0.49 1.35 2.99; N -0.34 -3.04 1.46; N 1.76 -2.16 -1.99; Si -2.28 0.07 2.64; N 1.08 3.37 0.31"}, "cell 4": {"from_its_crystal_eV": 2.79, "film's_bonds_changed": {"broken": {"Si–N": 2}, "made": {"Si–N": 2}}, "neighbours_Å": "N 2.13, Si 2.46, Si 2.98", "guest's_Bader_charge_e": 0.46, "cell's_moment_μB": 1.0, "guest's_Hirshfeld_moment_μB": 0.56, "highest_filled_level": {"over_the_film's_valence_edge_eV": 1.43, "share_on_the_guest": 0.49}, "lowest_empty_level": {"over_the_film's_valence_edge_eV": 2.66, "share_on_the_guest": 0.49}, "atoms_within_3.6_Å_of_the_guest_xyz": "N 0.53 -0.78 1.91; Si -1.79 1.63 0.45; N 1.48 -2.25 -0.28; N 0.63 1.91 -1.85; Si 0.81 -2.35 1.26; N 2.13 1.89 0.52; Si 1.51 0.52 -2.52; Si 0.75 -2.45 -1.83; N -1.08 2.29 1.87; N 0.86 -1.10 -2.89; Si 1.36 2.97 -0.61; N -0.90 -2.73 -1.74; N -1.84 2.75 -0.83; N -3.31 0.83 0.62; Si -0.95 2.47 -2.31; N -0.63 -3.30 1.11; Si 1.26 -0.13 3.31"}}}, "+1": {"mean_from_its_crystal_eV": {"r²SCAN": 3.13, "r²SCAN+rVV10": 2.87, "PBEsol": 2.54}, "mean_from_the_free_atom_eV": {"r²SCAN": 0.59, "r²SCAN+rVV10": 0.08, "PBEsol": -0.56, "HSE06": 0.4, "DD-PBE0": 0.38}, "r²SCAN_lowest_sites": {"cell 1": {"from_its_crystal_eV": 2.65, "charge_correction_in_that_eV": 0.12, "film's_bonds_changed": {"broken": {"Si–N": 4}, "made": {"Si–N": 7}}, "neighbours_Å": "N 2.15, N 2.46, N 2.69, Si 2.70", "guest's_Bader_charge_e": 0.91, "cell's_moment_μB": 0, "highest_filled_level": {"over_the_film's_valence_edge_eV": -0.13, "share_on_the_guest": 0.36}, "lowest_empty_level": {"over_the_film's_valence_edge_eV": 2.67, "share_on_the_guest": 0.42}, "atoms_within_3.6_Å_of_the_guest_xyz": "N 1.23 1.69 -0.47; N 1.77 -1.08 1.33; N -0.65 0.99 -2.42; Si 1.77 -2.03 -0.24; Si 1.11 1.03 -2.43; N -2.03 -2.05 -0.31; N -1.88 2.33 -0.50; Si -0.90 -2.98 0.74; N 0.19 2.42 2.10; Si 0.78 3.08 0.63; Si 0.84 -1.48 2.76; N -0.60 -2.25 2.26; N 0.57 -3.34 -0.03; N 0.41 0.05 3.37; N 0.92 -0.59 -3.24; Si 2.98 1.49 -0.82; N 2.81 0.49 -2.16"}, "cell 2": {"from_its_crystal_eV": 3.92, "charge_correction_in_that_eV": 0.12, "film's_bonds_changed": {"broken": {"Si–N": 7}, "made": {"Si–N": 4, "Si–Si": 1}}, "neighbours_Å": "N 2.03, N 2.08, N 2.45, N 2.63", "cell's_moment_μB": 0, "highest_filled_level": {"over_the_film's_valence_edge_eV": -0.18, "share_on_the_guest": 0.16}, "lowest_empty_level": {"over_the_film's_valence_edge_eV": 2.41, "share_on_the_guest": 0.44}, "atoms_within_3.6_Å_of_the_guest_xyz": "N -1.95 -0.55 0.01; N -0.98 1.55 0.98; N 0.86 -1.99 -1.14; N 0.31 -1.68 2.01; Si -2.54 0.85 0.79; N 2.29 1.64 -0.54; N 1.06 0.33 -2.73; Si 1.81 -1.20 -2.24; Si -0.96 -2.82 1.26; Si -0.35 -3.14 -0.87; Si 2.02 -2.26 1.54; Si 3.42 0.24 -0.20; N -0.75 2.87 -1.86; Si -2.89 -1.93 -0.39; Si 0.23 -0.56 3.50; Si -0.72 3.00 1.77; Si 2.16 1.64 -2.31; N 3.27 -1.25 0.77"}, "cell 3": {"from_its_crystal_eV": 3.25, "charge_correction_in_that_eV": 0.2, "film's_bonds_changed": "none", "neighbours_Å": "N 2.03, N 2.34, Si 2.79", "guest's_Bader_charge_e": 0.7, "cell's_moment_μB": 0, "highest_filled_level": {"over_the_film's_valence_edge_eV": 0.99, "share_on_the_guest": 0.43}, "atoms_within_3.6_Å_of_the_guest_xyz": "N 0.39 -1.48 1.34; N 2.06 1.11 0.07; N 0.85 1.50 -2.12; Si 1.07 2.43 0.83; Si -0.51 0.69 -2.65; Si 2.33 0.75 -1.64; N -1.78 -0.47 -2.34; Si -1.00 -1.72 2.27; N 0.76 1.72 2.42; N -1.89 -0.27 2.46; N 0.37 -2.31 -2.25; Si -0.93 1.25 2.87; N -0.24 3.31 0.10; Si 1.66 -2.63 1.53; N -3.31 -1.28 -0.22; N 2.63 -0.87 -2.24; N 2.24 -2.80 -0.12"}, "cell 4": {"from_its_crystal_eV": 2.69, "charge_correction_in_that_eV": 0.18, "film's_bonds_changed": {"broken": {"Si–N": 2}, "made": {"Si–N": 2}}, "neighbours_Å": "N 2.08, N 2.27, N 2.57, Si 2.59, N 2.65, Si 2.83", "guest's_Bader_charge_e": 1.03, "cell's_moment_μB": 0, "highest_filled_level": {"over_the_film's_valence_edge_eV": 0.08, "share_on_the_guest": 0.28}, "lowest_empty_level": {"over_the_film's_valence_edge_eV": 2.33, "share_on_the_guest": 0.39}, "atoms_within_3.6_Å_of_the_guest_xyz": "N 0.16 -0.97 1.83; N 1.56 1.60 0.44; N 0.20 1.71 -1.90; Si -2.17 1.37 0.37; N 1.01 -2.43 -0.33; Si 1.09 0.30 -2.59; Si 0.37 -2.58 1.22; Si 0.92 2.81 -0.70; N -1.49 2.04 1.80; N 0.45 -1.32 -2.95; Si 0.30 -2.67 -1.89; N 2.70 0.31 -1.88; Si 0.84 -0.36 3.29; N -2.26 2.50 -0.89; Si 3.04 1.55 -0.77; Si -1.40 2.24 -2.38; Si 2.05 2.07 2.07"}}}, "+2": {"mean_from_its_crystal_eV": {"r²SCAN": 4.18, "r²SCAN+rVV10": 3.9, "PBEsol": 3.5}, "mean_from_the_free_atom_eV": {"r²SCAN": 1.64, "r²SCAN+rVV10": 1.11, "PBEsol": 0.4, "HSE06": 1.3, "DD-PBE0": 1.29}, "r²SCAN_lowest_sites": {"cell 1": {"from_its_crystal_eV": 4.06, "charge_correction_in_that_eV": 0.62, "film's_bonds_changed": {"broken": {"Si–N": 4}, "made": {"Si–N": 7}}, "neighbours_Å": "N 2.13, N 2.46, N 2.58", "guest's_Bader_charge_e": 1.2, "cell's_moment_μB": 1.0, "guest's_Hirshfeld_moment_μB": 0.49, "highest_filled_level": {"over_the_film's_valence_edge_eV": -0.18, "share_on_the_guest": 0.42}, "lowest_empty_level": {"over_the_film's_valence_edge_eV": 1.01, "share_on_the_guest": 0.43}, "atoms_within_3.6_Å_of_the_guest_xyz": "N 1.50 1.46 -0.41; N -0.37 0.68 -2.33; N -1.56 2.01 -0.46; N 2.08 -1.40 1.30; Si 1.41 0.75 -2.38; N -1.72 -2.32 -0.26; N 0.49 2.12 2.14; Si 1.09 2.84 0.70; Si -3.03 1.14 -0.65; Si 2.18 -2.48 -0.08; Si -1.47 2.03 -2.29; Si -0.61 -3.26 0.79; N -0.30 -2.53 2.30; N 0.70 -0.23 3.38; N 1.21 -0.89 -3.13; Si 1.15 -1.76 2.77; Si 3.26 1.21 -0.74"}, "cell 2": {"from_its_crystal_eV": 5.25, "charge_correction_in_that_eV": 0.42, "film's_bonds_changed": {"broken": {"Si–N": 3}, "made": {"Si–N": 3}}, "neighbours_Å": "N 2.11, N 2.21", "guest's_Bader_charge_e": 1.18, "cell's_moment_μB": 1.0, "guest's_Hirshfeld_moment_μB": 0.45, "atoms_within_3.6_Å_of_the_guest_xyz": "N -0.08 -1.46 1.52; N 0.42 -0.15 -2.17; Si -1.15 -0.81 -2.25; N -1.18 0.88 2.27; N -1.09 -2.24 -1.19; N 1.31 2.23 1.03; N 2.86 -0.29 0.20; N -2.08 2.03 -0.01; Si -1.42 -0.80 2.45; Si 1.34 1.19 -2.42; Si 0.14 1.97 2.30; Si -2.68 1.05 1.33; Si 2.83 1.35 0.89; N -2.89 -0.63 1.62; N -2.28 0.59 -2.42; Si -0.11 -3.18 1.21; N 1.17 2.77 -1.67; Si 0.32 -3.21 -1.54"}, "cell 3": {"from_its_crystal_eV": 3.71, "charge_correction_in_that_eV": 0.79, "film's_bonds_changed": "none", "neighbours_Å": "N 1.99, N 2.34", "guest's_Bader_charge_e": 1.18, "cell's_moment_μB": 1.0, "guest's_Hirshfeld_moment_μB": 0.53, "highest_filled_level": {"over_the_film's_valence_edge_eV": 0.06, "share_on_the_guest": 0.45}, "lowest_empty_level": {"over_the_film's_valence_edge_eV": 1.29, "share_on_the_guest": 0.47}, "atoms_within_3.6_Å_of_the_guest_xyz": "N 0.36 -1.45 1.31; N 2.02 1.18 0.03; N 0.80 1.48 -2.14; Si 1.07 2.55 0.78; N -1.76 -0.35 -2.35; N 0.68 1.74 2.29; Si 2.33 0.80 -1.68; Si -1.04 -1.67 2.24; Si -0.58 0.82 -2.82; N -1.92 -0.19 2.37; N 0.34 -2.18 -2.23; Si -0.99 1.33 2.84; N -0.30 3.34 0.05; Si 1.64 -2.60 1.50; N 2.21 -2.74 -0.16; N 2.59 -0.81 -2.28; N -3.35 -1.20 -0.27; Si -1.27 -2.00 -2.68"}, "cell 4": {"from_its_crystal_eV": 3.71, "charge_correction_in_that_eV": 0.69, "film's_bonds_changed": {"broken": {"Si–N": 1}, "made": {"Si–N": 1}}, "neighbours_Å": "N 2.03, N 2.48", "guest's_Bader_charge_e": 1.15, "cell's_moment_μB": 1.0, "guest's_Hirshfeld_moment_μB": 0.58, "highest_filled_level": {"over_the_film's_valence_edge_eV": 0.59, "share_on_the_guest": 0.5}, "lowest_empty_level": {"over_the_film's_valence_edge_eV": 1.88, "share_on_the_guest": 0.5}, "atoms_within_3.6_Å_of_the_guest_xyz": "N 0.63 -1.01 1.64; N -0.89 1.88 1.34; N 1.65 -2.04 -0.65; Si 1.00 -2.49 0.88; N 0.83 1.56 -2.22; N 2.38 1.57 0.07; Si -2.25 2.08 0.25; N -3.13 0.60 0.19; N -1.63 2.55 -1.24; Si 1.59 2.66 -1.04; Si -1.20 1.08 2.90; Si 1.49 -0.39 2.99; Si 0.93 -2.54 -2.16; Si 1.79 0.32 -3.02; Si -0.74 2.16 -2.71"}}}, "+3": {"mean_from_its_crystal_eV": {"r²SCAN": 5.07, "r²SCAN+rVV10": 4.77, "PBEsol": 4.2}, "mean_from_the_free_atom_eV": {"r²SCAN": 2.53, "r²SCAN+rVV10": 1.98, "PBEsol": 1.1, "HSE06": 2.01, "DD-PBE0": 2.0}, "r²SCAN_lowest_sites": {"cell 1": {"from_its_crystal_eV": 5.18, "charge_correction_in_that_eV": 1.43, "film's_bonds_changed": {"broken": {"Si–N": 4}, "made": {"Si–N": 7}}, "neighbours_Å": "N 2.10, N 2.17, N 2.37", "guest's_Bader_charge_e": 1.69, "cell's_moment_μB": 0, "lowest_empty_level": {"over_the_film's_valence_edge_eV": 1.09, "share_on_the_guest": 0.45}, "atoms_within_3.6_Å_of_the_guest_xyz": "N 1.66 1.06 -0.75; N -1.34 1.52 -0.79; N 0.60 1.57 1.66; N -0.18 0.22 -2.71; Si 1.32 2.48 0.32; N 2.26 -1.84 0.88; Si -2.86 0.69 -1.05; N 0.86 -0.69 2.98; Si 1.56 0.29 -2.76; N -1.51 -2.74 -0.63; Si -1.26 1.56 -2.75; Si -1.35 3.16 -0.05; Si 1.69 0.82 2.91; Si 1.34 -2.22 2.38; N -3.45 -0.69 -0.24; Si -0.81 2.18 2.66; N -0.11 -2.99 1.94"}, "cell 2": {"from_its_crystal_eV": 5.82, "charge_correction_in_that_eV": 1.23, "film's_bonds_changed": {"broken": {"Si–N": 3}, "made": {"Si–N": 3}}, "neighbours_Å": "N 2.08, N 2.15, N 2.37, N 2.65", "guest's_Bader_charge_e": 1.67, "cell's_moment_μB": 0, "highest_filled_level": {"over_the_film's_valence_edge_eV": -1.02, "share_on_the_guest": 0.21}, "lowest_empty_level": {"over_the_film's_valence_edge_eV": 1.78, "share_on_the_guest": 0.37}, "atoms_within_3.6_Å_of_the_guest_xyz": "N -0.39 -1.37 1.51; N 0.07 -0.01 -2.15; N 2.36 -0.16 0.15; N 0.93 2.29 0.95; N -1.42 -2.01 -1.17; Si -1.49 -0.68 -2.33; N -1.54 0.99 2.25; Si 0.98 1.34 -2.51; Si 2.49 1.51 0.87; Si -1.76 -0.69 2.40; Si -0.23 2.07 2.27; N -2.39 2.11 -0.05; Si -0.45 -3.10 1.20; N 0.73 -3.35 -0.06; Si -0.04 -3.06 -1.57; N 0.82 2.88 -1.72; Si -3.02 1.16 1.29"}, "cell 3": {"from_its_crystal_eV": 4.83, "charge_correction_in_that_eV": 1.77, "film's_bonds_changed": "none", "neighbours_Å": "N 2.14, N 2.22, N 2.25, N 2.56", "guest's_Bader_charge_e": 1.67, "cell's_moment_μB": 0, "lowest_empty_level": {"over_the_film's_valence_edge_eV": 0.84, "share_on_the_guest": 0.42}, "atoms_within_3.6_Å_of_the_guest_xyz": "N 1.35 -1.35 0.96; N -1.91 -1.08 -0.35; N -0.69 -0.14 2.14; N -0.53 -0.30 -2.48; Si 0.16 -1.70 2.12; Si 0.28 1.44 2.73; N -2.90 1.01 0.82; Si 0.65 0.89 -2.99; Si -1.62 -2.72 -0.49; Si -3.21 0.03 -0.59; N -0.59 -3.08 1.11; N 1.89 1.76 2.10; N 1.97 1.53 -2.25; Si -2.53 0.11 2.24; N -0.78 2.61 2.13; Si -0.04 -1.96 -2.86; Si 2.31 2.52 0.57; N 0.93 3.36 -0.12; N 3.28 1.23 -0.13; N 1.55 -2.10 -2.37"}, "cell 4": {"from_its_crystal_eV": 4.45, "charge_correction_in_that_eV": 1.66, "film's_bonds_changed": {"broken": {"Si–N": 1}, "made": {"Si–N": 1}}, "neighbours_Å": "N 2.00, N 2.25, N 2.48, N 2.58, N 2.69", "guest's_Bader_charge_e": 1.69, "cell's_moment_μB": 0, "lowest_empty_level": {"over_the_film's_valence_edge_eV": 1.42, "share_on_the_guest": 0.4}, "atoms_within_3.6_Å_of_the_guest_xyz": "N 0.30 -1.11 1.63; N 1.80 1.35 0.09; N -1.20 1.73 1.32; N 1.28 -2.14 -0.64; N 0.45 1.44 -2.22; Si 0.62 -2.64 0.89; Si 1.19 2.59 -1.09; Si -2.60 1.90 0.24; Si 1.13 -0.55 3.02; Si 1.40 0.17 -3.04; N -2.00 2.40 -1.24; Si -1.56 0.92 2.89; Si 2.36 1.85 1.68; Si 0.55 -2.68 -2.15; N -3.48 0.43 0.19; Si -1.14 2.02 -2.72; Si -0.14 3.31 1.38"}}}}, "charges_with_no_value": {"+4": "In r²SCAN a hole lies in the film, or in a new bond between its anions, in most or all of the cells."}, "doubts": ["Some of these results are doubtful; see the notes after them."], "notes_on_the_results": {"doubts": ["At charge −1 in cell 1, the guest binds to or undoes a flaw of the cell's own (N with 2 bonds, N with 4 bonds), which may hold some of the charge, and may be rarer in a real film.", "At charge −1 in cell 2, the guest binds to or undoes a flaw of the cell's own (Si with 5 bonds), which may hold some of the charge, and may be rarer in a real film.", "At charge −1 in cell 3, the guest binds to or undoes a flaw of the cell's own (N with 2 bonds, N with 4 bonds), which may hold some of the charge, and may be rarer in a real film.", "At charge −1 in cell 4, the guest binds to or undoes a flaw of the cell's own (N with 2 bonds, N with 4 bonds, Si with 5 bonds), which may hold some of the charge, and may be rarer in a real film.", "At charge −1, the cells' sites rank quite differently in PBEsol than in r²SCAN, so the mean there is probably too high, and its levels unsure.", "At charge 0 in cell 1, in r²SCAN, r²SCAN+rVV10, PBEsol, HSE06 and DD-PBE0, much of the spin lies in the film, away from the guest.", "At charge 0 in cell 1, the guest binds to or undoes a flaw of the cell's own (N with 2 bonds, N with 4 bonds), which may hold some of the charge, and may be rarer in a real film.", "At charge 0 in cell 2, the guest binds to or undoes a flaw of the cell's own (N with 4 bonds, Si with 5 bonds), which may hold some of the charge, and may be rarer in a real film.", "At charge 0 in cell 3, the guest binds to or undoes a flaw of the cell's own (N with 2 bonds, N with 4 bonds), which may hold some of the charge, and may be rarer in a real film.", "At charge 0 in cell 4, the guest binds to or undoes a flaw of the cell's own (N with 2 bonds, N with 4 bonds, Si with 5 bonds), which may hold some of the charge, and may be rarer in a real film.", "At charge 0, the cells' sites rank quite differently in PBEsol than in r²SCAN, so the mean there is probably too high, and its levels unsure.", "At charge +1 in cell 1, the guest binds to or undoes a flaw of the cell's own (N with 2 bonds, N with 4 bonds), which may hold some of the charge, and may be rarer in a real film.", "At charge +1 in cell 2, the guest binds to or undoes a flaw of the cell's own (N with 4 bonds, Si with 5 bonds), which may hold some of the charge, and may be rarer in a real film.", "At charge +1 in cell 3, the guest binds to or undoes a flaw of the cell's own (N with 2 bonds), which may hold some of the charge, and may be rarer in a real film.", "At charge +1 in cell 4, the guest binds to or undoes a flaw of the cell's own (N with 2 bonds, N with 4 bonds, Si with 5 bonds), which may hold some of the charge, and may be rarer in a real film.", "At charge +1, the cells' sites rank quite differently in PBEsol than in r²SCAN, so the mean there is probably too high, and its levels unsure.", "At charge +2 in cell 1, the guest binds to or undoes a flaw of the cell's own (N with 2 bonds, N with 4 bonds), which may hold some of the charge, and may be rarer in a real film.", "At charge +2 in cell 2, the guest binds to or undoes a flaw of the cell's own (N with 2 bonds, N with 4 bonds), which may hold some of the charge, and may be rarer in a real film.", "At charge +2 in cell 3, the guest binds to or undoes a flaw of the cell's own (N with 2 bonds), which may hold some of the charge, and may be rarer in a real film.", "At charge +2 in cell 4, the guest binds to or undoes a flaw of the cell's own (N with 2 bonds), which may hold some of the charge, and may be rarer in a real film.", "At charge +2, the cells' sites rank quite differently in PBEsol than in r²SCAN, so the mean there is probably too high, and its levels unsure.", "At charge +3 in cell 1, the guest binds to or undoes a flaw of the cell's own (N with 2 bonds, N with 4 bonds), which may hold some of the charge, and may be rarer in a real film.", "At charge +3 in cell 2, the guest binds to or undoes a flaw of the cell's own (N with 2 bonds, N with 4 bonds), which may hold some of the charge, and may be rarer in a real film.", "At charge +3 in cell 3, the guest binds to or undoes a flaw of the cell's own (N with 2 bonds), which may hold some of the charge, and may be rarer in a real film.", "At charge +3 in cell 4, the guest binds to or undoes a flaw of the cell's own (N with 2 bonds), which may hold some of the charge, and may be rarer in a real film."]}, "run_times": ["the guest's starting places, by geometry alone, 4 runs: 13 to 16 s each on 4 vCPUs (AMD EPYC).", "relaxations with a learned potential, and not DFT, 48 runs (113 atoms): 3 to 36 s each on one shared H100.", "relaxations at each charge, in r²SCAN at the searches' cutoff, in our DFT code, 4 runs (113 atoms): 2,325 to 3,611 s each on 8 vCPUs (AMD EPYC).", "relaxations at each charge, in r²SCAN at the searches' cutoff, in our DFT code, 6 runs (113 atoms): 61 to 911 s each on 4 vCPUs (AMD EPYC 9755).", "single points in r²SCAN, then r²SCAN+rVV10, then PBEsol, with the search for lower states, in our DFT code, 24 runs (112 to 113 atoms): 47 to 218 s each on 8 vCPUs (AMD EPYC, AMD EPYC 9755, Intel Xeon).", "single points in HSE06, then DD-PBE0, with the search for lower states, in our DFT code, 17 runs (112 to 113 atoms): 13 to 30 s each on one H200.", "relaxations of the film with the guest taken out, in r²SCAN at the searches' cutoff, in our DFT code, 6 runs (112 atoms): 215 to 504 s each on 4 vCPUs (AMD EPYC, AMD EPYC 9755, Intel Xeon).", "single points in HSE06, then DD-PBE0, with the search for lower states, in our DFT code, 7 runs (113 atoms): 13 to 24 s each on one H100.", "single points in r²SCAN, with the search for lower states, in our DFT code, 4 runs (112 atoms): 35 to 205 s each on 8 vCPUs (AMD EPYC, AMD EPYC 9755).", "the free atom in r²SCAN, in our DFT code (1 atoms): 38 s on 8 vCPUs (AMD EPYC).", "the free atom in r²SCAN+rVV10, in our DFT code (1 atoms): 64 s on 8 vCPUs (AMD EPYC).", "the free atom in PBEsol, in our DFT code (1 atoms): 25 s on 8 vCPUs (AMD EPYC).", "the free atom in HSE06, in our DFT code (1 atoms): 30 s on 8 vCPUs (AMD EPYC).", "the free atom in DD-PBE0, in our DFT code (1 atoms): 46 s on 8 vCPUs (AMD EPYC).", "the guest's own crystal, relaxed in r²SCAN, in our DFT code (2 atoms): 23 s on 8 vCPUs (AMD EPYC).", "the guest's own crystal, relaxed in r²SCAN+rVV10, in our DFT code (2 atoms): 21 s on 8 vCPUs (AMD EPYC).", "the guest's own crystal, relaxed in PBEsol, in our DFT code (2 atoms): 15 s on 8 vCPUs (AMD EPYC)."]}